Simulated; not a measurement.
{"formula": "Rb2Pa2PuSe6", "space_group": "C2/m", "property": "magnetic ground state among collinear orders", "method": {"name": "r²SCAN+rVV10", "program": "dft", "known_error": "On compounds of Ce, Yb and the actinides in our tests, it told rightly whether a magnet has a net moment or is an antiferromagnet in 29 of 41, and gave moments to 30 of 43 that have no magnetic order."}, "notes": ["The moments are spins alone, and a site's is that within a sphere whose radius is about 0.4 of its atom's shortest bond.", "A label such as Se1 counts that element's sites, in the structure's order.", "The values with spin–orbit coupling rest on a further run, with no atom moved and the spins started along c. All the others leave it out. A small change in an actinide's spin doesn't show that the coupling matters little.", "The polarisation is averaged over about 0.1 eV.", "Few compounds of Pa have been made, so a missing competing phase is likelier than usual.", "A partly filled 5f shell has several states in r²SCAN, and a calculation can end in one that is up to 0.1 eV per atom above the lowest, with another gap and another ranking of the magnetic orders.", "The moments on protactinium and plutonium are the spins alone, without the orbital moment, which opposes the spin and is usually as large or larger. The real moments on protactinium and plutonium, and their order, may be quite different, or they may vanish. With five 5f electrons plutonium's real moment is about 1 μB at most, and with six it is zero, so a larger spin here doesn't mean a larger real moment.", "r²SCAN+rVV10 can give a metal moments that are too large, or that the real one lacks, and can choose the wrong order."], "caution": "Some of these results are doubtful; see the notes after them.", "values": {"magnetic_order": "ferromagnetic", "kind_of_order_is_decided_in_this_method": false, "net_moment_μB_per_formula_unit": 8.0, "magnetisation_T": 0.25, "site_moments_μB": {"Pa": 1.12, "Pu": 5.14, "Se1": -0.05, "Se2": -0.05}, "spin_polarisation_at_fermi_level_percent": 100, "whole_band_gap_of_the_insulating_spin_eV": 3.08, "with_spin_orbit": {"sizes_of_spin_moments_μB": {"Pa": 1.03, "Pu": 4.91}, "net_spin_moment_μB_per_formula_unit": 7.69}, "without_it_on_the_same_k_points": {"sizes_of_spin_moments_μB": {"Pa": 1.12, "Pu": 5.14}, "net_spin_moment_μB_per_formula_unit": 8.0}, "list_of_orders": [{"order": "parallel spins", "energy_meV_per_magnetic_atom": 0}, {"order": "spins opposed in none of the Pa–Pa pairs at 4.21 Å, none at 4.26 Å and all at 8.39 Å", "energy_meV_per_magnetic_atom": 0.0}, {"order": "spins opposed in half of the Pa–Pa pairs at 4.21 Å, 1/4 at 4.26 Å and none at 8.39 Å", "energy_meV_per_magnetic_atom": 10.9}, {"order": "spins opposed in none of the Pa–Pa pairs at 4.21 Å, all at 4.26 Å and none at 8.39 Å", "energy_meV_per_magnetic_atom": 18.7}, {"order": "spins opposed in all of the Pa–Pa pairs at 4.21 Å, half at 4.26 Å and all at 8.39 Å", "energy_meV_per_magnetic_atom": 23}, {"order": "Pa opposed to Pu", "energy_meV_per_magnetic_atom": 51}]}, "structure": {"cell": {"a": 7.348, "b": 12.763, "c": 8.374, "beta": 106.58}, "sites": [["Rb", "4g", 0, 0.1642, 0], ["Pa", "4h", 0, 0.3342, 0.5], ["Pu", "2c", 0, 0, 0.5], ["Se", "4i", 0.2774, 0, 0.3018], ["Se", "8j", 0.2342, 0.1714, 0.6966]], "relaxed_in": "r²SCAN+rVV10", "starting_structure": "a calculated one from the Alexandria database"}, "ground_state": {"method": "r²SCAN+rVV10", "program": "dft", "energy_above_hull_meV_per_atom": 26}, "notes_on_the_results": {"notes": ["By their coarse meshes of k-points, the list's energies can be several meV off.", "The magnetic order is undecided, since the lowest states are too close to rank with confidence. One of them has opposed spins and no net moment, and the values are for another.", "This is the lowest state found from 14 collinear starts. The list's distances and energies, per Pa or Pu atom, are from rougher runs with fewer k-points, on the structure relaxed from parallel spins. With the two compared states relaxed and with the full k-points, the best other state lies 0.1 meV per Pa or Pu atom higher. The list leaves out further states, from +18.9 up.", "It is a half-metal, with its gap in the minority spin. r²SCAN puts the filled 5f levels of protactinium and plutonium too high and the empty ones too low, which can close a gap, and then makes its magnetic order and spin polarisation unreliable.", "Spin–orbit coupling takes the ground state's density of states at the Fermi level from 0.37 to 0.48 per eV per atom."]}}